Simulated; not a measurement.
{"formula": "MnH2Cl6", "space_group": "C2/c", "property": "effective masses", "method": {"name": "r²SCAN+U+rVV10 without spin–orbit coupling or phonons, as the bare bands' conductivity masses, averaged over each edge's carriers at 300 K", "program": "The DFT code and BoltzTraP2 26.3.1"}, "notes": ["A carrier's mass is the harmonic mean over directions.", "The distance to the next band is the least at one k-point, among the states within 0.1 eV of the edge.", "A density-of-states mass is that of one band with both spins which would hold as many carriers.", "The moments are held in their order, which a real crystal may have lost at 300 K. Another order, even of nearly the same energy, can halve or double a heavy mass.", "These masses can depend strongly on the U, and with the same U two codes differed by a quarter in one of our tests. Real carriers in such a crystal may hop as small polarons, which are left out.", "Coordinates of k are in the reciprocal axes of the conventional cell.", "The remaining notes are on the crystal's structure and ground state.", "In our tests on five chlorides and bromides, the gap in r²SCAN with a U was up to 1.5 eV too narrow.", "r²SCAN+U+rVV10 can choose the wrong magnetic order, or give one to a crystal that really has none."], "caution": "Some of these results are doubtful; see the notes after them.", "values": {"electron_mass_mₑ": 10, "electron_masses_by_direction_mₑ": {"at 4° from a": 7.7, "along b": 10, "at 4° from the normal to the ab plane": 14}, "electron_density_of_states_mass_mₑ": 6.2, "effective_density_of_conduction_states_at_300_K_per_cm3": 3.8e+20, "conduction_bottom_at": "near k = (0.08, 0, −0.2)", "distance_to_the_next_conduction_band_of_its_spin_eV": 0.0, "distance_to_the_conduction_bottom_of_the_other_spin_eV": 1.8, "hole_mass_mₑ": 3.4, "hole_masses_by_direction_mₑ": {"at 11° from a": 2.0, "along b": 3.5, "at 11° from the normal to the ab plane": 8.6}, "hole_density_of_states_mass_mₑ": 2.6, "effective_density_of_valence_states_at_300_K_per_cm3": 1.1e+20, "valence_top_at": "zone-boundary point k = (1, 0, 0)", "distance_to_the_next_valence_band_of_its_spin_eV": 0.09, "distance_to_the_valence_top_of_the_other_spin_eV": 0.03}, "structure": {"cell": {"a": 12.317, "b": 10.762, "c": 5.838, "beta": 96.37}, "sites": [["Mn", "4e", 0, 0.0901, 0.25], ["H", "8f", 0.1258, 0.4767, 0.8062], ["Cl", "8f", 0.1053, 0.0721, 0.5988], ["Cl", "8f", 0.1103, 0.2291, 0.1331], ["Cl", "8f", 0.1302, 0.4075, 0.6243]], "relaxed_in": "r²SCAN+U+rVV10 (U = 1.7 eV on Mn)", "starting_structure": "a calculated one from the Alexandria database"}, "ground_state": {"method": "r²SCAN+U+rVV10", "program": "dft", "energy_above_hull_meV_per_atom": 52, "magnetic_order": "ferromagnetic", "kind_of_order_is_decided_in_this_method": false}, "notes_on_the_results": {"notes": ["The gap of these bands, 0.75 eV, is well under HSE06's, 1.70, but HSE06 can overstate the gaps of such compounds, so either may be the nearer.", "The remaining notes are on the crystal's structure and ground state.", "The magnetic order is undecided, since the lowest states are too close to rank with confidence.", "The gap depends on the order: in r²SCAN+U+rVV10 and on the same k-points, another state, with opposed spins and no net moment, has a gap that is 0.06 eV wider."], "on_the_method": {"known_error": "We have no test on magnets or on bands as narrow as its electrons' and holes', whose masses depend strongly on the functional and the U, and whose real carriers often hop as small polarons."}}, "run_times": {"this_property": ["r²SCAN+U+rVV10 single point with band energies, 6 runs (18 atoms, 120 k-points, spin-polarised): from 12 s (bands at 1 k-point) to 37 s (bands at 320 k-points) on 16 vCPUs (AMD EPYC), summing to 2.3 min.", "BoltzTraP2, band interpolation and Boltzmann transport (18 atoms, 15 bands, 361 irreducible k-points): 6 s on 4 vCPUs (Intel Xeon).", "Together these used 37 vCPU-minutes."]}}